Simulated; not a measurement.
{"formula": "Cu3N", "space_group": "Pm-3m", "property": "the optical frequencies, with the atoms that move in each", "method": {"name": "lattice dynamics at Γ, starting from the crystal as relaxed in HSE06", "program": "our DFT code", "run_in": "HSE06", "as_run": ["Our DFT code calculated the vibrations at Γ by perturbation theory in HSE06, for the relaxed crystal."], "in_general": "The harmonic frequencies at the zone centre of the primitive cell are calculated in the ground state's own method and magnetic order, for a metal or an insulator. They leave out the longitudinal shift, anharmonicity and the rest of the zone, so they can't show that a crystal is stable. Against 15 or more crystals' measurements, r²SCAN's and HSE06's highest frequency was typically 2 or 3% off, more if soft. Our DFT code gives the force constants, or VASP the forces on displaced atoms, from which our own scripts take them. The scripts impose the crystal's symmetry and the acoustic sum rule, and find the modes."}, "notes": ["Our DFT code calculated the vibrations at Γ by perturbation theory in HSE06, for the relaxed crystal."], "structure": {"cell": {"a": 3.82}, "sites": [["Cu", "3c", 0, 0.5, 0.5], ["N", "1b", 0.5, 0.5, 0.5]], "relaxed_in": "HSE06", "starting_structure": "a measured one from the Crystallography Open Database"}, "values": {"lowest_optical_vibration_at_Γ_in_cm⁻¹": 106, "highest_vibration_at_Γ_without_the_longitudinal_shift_in_cm⁻¹": 660}, "notes_on_the_results": {"notes": ["Optical vibrations at Γ in cm⁻¹, each with the element that has the largest share of its kinetic energy: 106 (×3, 100% Cu), 175 (×3, 91% Cu), 660 (×3, 84% N). In a polar crystal these are the transverse frequencies.", "Each element's frequency in cm⁻¹, if one of its atoms moved in every primitive cell, all in step, with the other atoms held, as a root mean square over sites and directions: Cu 190 and N 607. That leaves out the forces between an atom and its own copies, the nearest 3.8 Å away, so an atom that moved alone could be far faster. The root mean square of all the frequencies at Γ, with the three acoustic ones as zero, is 345 cm⁻¹."]}, "run_times": {"this_calculation": ["Our DFT code, HSE06 DFPT Γ-point phonons with their ground state (4 atoms, 500 k-points): 86 s on 16 vCPUs (AMD EPYC)."]}}